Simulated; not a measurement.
{"formula": "TlCuScS3", "space_group": "P2_1/m", "property": "band gap", "method": {"name": "HSE06, without phonons or spin–orbit coupling, but for the values that name the coupling", "program": "dft", "known_error": "In our tests HSE06 closed several narrow gaps, of up to 0.3 eV, and an optical one of 0.75 eV. A zero can also be false where the real crystal has a lower symmetry."}, "notes": ["The calculation keeps the crystal's symmetry, so it could miss a gap that needs orbitals or charges to order, or atoms to pair."], "values": {"band_gap_eV": 0.0, "band_gap_with_spin_orbit_eV": 0.0}, "structure": {"cell": {"a": 8.507, "b": 3.754, "c": 9.056, "beta": 110.1}, "sites": [["Tl", "2e", 0.2096, 0.25, 0.2265], ["Cu", "2e", 0.0836, 0.25, 0.6005], ["Sc", "2e", 0.6724, 0.25, 0.143], ["S", "2e", 0.1217, 0.25, 0.8638], ["S", "2e", 0.5318, 0.25, 0.8445], ["S", "2e", 0.8007, 0.25, 0.459]], "relaxed_in": "r²SCAN", "starting_structure": "a calculated one from the Alexandria database"}, "ground_state": {"method": "r²SCAN", "program": "dft", "energy_above_hull_meV_per_atom": 54, "band_gap_eV": 0.0, "band_gap_with_spin_orbit_eV": 0.0, "magnetic_order": "none"}, "notes_on_the_results": {"notes": ["When HSE06 is made self-consistent with spin–orbit coupling, there is still no gap."]}, "run_times": {"this_property": ["HSE06 single point with band energies (12 atoms, 70 k-points, bands at 10 k-points): 21 s on 16 vCPUs (AMD EPYC).", "HSE06 single point (12 atoms, 70 k-points): 16 s on 16 vCPUs (AMD EPYC).", "r²SCAN+SOC single point with band energies (12 atoms, 100 k-points, with a search for the band edges over many further k-points): 19 s on 16 vCPUs (Intel Xeon).", "HSE06+SOC single point with band energies (12 atoms, 70 k-points, bands at 4 k-points): 5.4 min on 32 vCPUs (Intel Xeon).", "Together these used 3.1 vCPU-hours."]}}